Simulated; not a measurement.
{"formula": "Fe3Rh", "space_group": "Fm-3m", "property": "optical response and colour of a metal", "method": {"name": "r²SCAN", "program": "dft", "known_error": "In our tests on 21 metals, its reflectance near 633 nm missed the measured one by 4 percentage points in the median, but by 19 to 28 in copper, TiN and AuAl₂, and in an earlier test by 38 in VN."}, "notes": ["The spectrum is that of independent particles, without local fields or spin–orbit coupling. The free electrons' damping isn't calculated, but taken as 0.1 eV. The transitions between bands are smeared by 0.1 eV, and their lifetimes, which would smooth peaks and dips, are left out.", "A reflectance is a flat surface's at normal incidence, and the colour is that of its mirror reflection in daylight. They and ε are means over polarisations. The film is free-standing and has that mean ε, and the sunlight is AM1.5G. The sphere is far smaller than the wavelength, and a value for a range is a mean over photon energy. The dip is the lowest clear local minimum from 390 to 750 nm, and its place is only rough.", "These are the figures of the magnetic order that is given, and can change much with that order. The plasma energy and colour can be far off if the moments are false.", "The lowest plasmon is taken as the first energy at which ε₁ rises through zero with an ε₂ under 2, or under 5 if that zero is sharp. The strongest peak of energy loss can lie far higher. Over 8 eV ε₁ often grazes zero, so the plasmon can be many eV wide, and another zero could have counted. Its energy hasn't been tested against measurement.", "The remaining notes are on the crystal's structure and ground state.", "r²SCAN puts the magnetic metals Cr, Fe and Co too low in energy beside many of their compounds, so one that has been made can seem unstable, most of all where that element is among its competing phases.", "r²SCAN can give a metal moments that are too large, or that the real one lacks, and can choose the wrong order."], "caution": "The crystal's structure or ground state is in some doubt; see the notes after the results.", "values": {"unscreened_plasma_energy_of_free_electrons_eV": 5.55, "lowest_plasmon_eV": 8.8, "interband_onset_eV": null, "reflectance_percent": {"450 nm": 53, "550 nm": 59, "633 nm": 62, "650 nm": 62}, "permittivity_at_633_nm": {"ε1": -6.2, "ε2": 26}, "dip_in_reflectance": {"wavelength_nm": 410, "reflectance_percent": 50}, "interband_ε2": {"0.5 eV": 43, "0.75 eV": 57, "1 eV": 38, "1.25 eV": 36, "1.5 eV": 29, "2 eV": 25, "3 eV": 16, "5 eV": 7.0}, "plasmonic_quality_−ε1/ε2_at_633_nm": 0.24, "colour_CIELAB": {"L*": 81, "a*": 2, "b*": 6, "C*": 7}, "sunlight_absorbed_by_an_opaque_piece_percent": 37, "daylight_through_a_10_nm_film_percent": 22, "absorption_of_a_small_sphere_in_water_um2_per_um3": {"400 to 700 nm": 14, "700 to 1350 nm": 4.4}, "mean_interband_ε2_from_800_to_2500_nm": 42}, "structure": {"cell": {"a": 5.862}, "sites": [["Fe", "4a", 0, 0, 0], ["Fe", "8c", 0.25, 0.25, 0.25], ["Rh", "4b", 0.5, 0.5, 0.5]], "relaxed_in": "r²SCAN", "starting_structure": "a calculated one from the Open Quantum Materials Database"}, "ground_state": {"method": "r²SCAN", "program": "dft", "energy_above_hull_meV_per_atom": 23, "magnetic_order": "ferromagnetic"}, "notes_on_the_results": {"notes": ["The mean ε₁ first rises through zero at 3.00 eV, but with an ε₂ of 16 that is too damped to count as a plasmon. The lowest zero that is sharp, or has little loss, is the plasmon at 8.80 eV.", "Up to 8 eV, the mean ε₂ of the transitions between bands has a local peak of 59 at 0.7 eV. It is already over 1 at 0.3 eV, the lowest energy that is looked at, so no onset is given. A clear window, in which it stays under 1 just above the plasmon, is looked for only where the plasmon lies under 5 eV.", "The absorption of a small sphere of it in water has no strong, clear peak between 0.5 and 5 eV, but rises to 76 μm² per μm³ by 5 eV. The sphere's plasmon needs ε₁ near −3.5 and a small ε₂.", "The remaining notes are on the crystal's structure and ground state.", "The crystal lies 23 meV per atom above another structure of this formula, one from Alexandria in space group P4/mmm.", "The ground state leaves out spin–orbit coupling, which is strong on Rh, and can change or remove the moments, and with them the order and any gap."]}, "run_times": {"this_property": ["r²SCAN single point with independent-particle optics (4 atoms, 16×16×16 k-mesh, 75 bands, k·p interpolation between the k-points, spin-polarised): 65 s on 4 vCPUs (Intel Xeon)."]}}